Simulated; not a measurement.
{"formula": "MgInF3", "space_group": "C2/m", "property": "lattice thermal conductivity", "of": {"temperature_K": 600}, "method": {"name": "the phonons' Boltzmann equation with three-phonon, four-phonon and isotope scattering, and wave-like tunnelling between branches, on forces from r²SCAN+rVV10", "program": "The DFT code, phono3py 4.13 and FourPhonon 1.3, with our own scripts for the force constants", "known_error": "In our tests near 300 K, some in PBEsol, crystals that were too anharmonic for this method or had imaginary modes came out at 0.3 to 4 times the measured value."}, "notes": ["The crystal is taken as perfectly ordered, and any mixing of its elements on one kind of site, as in a solid solution, would usually lower the conductivity, and greatly if their masses differ widely.", "An element's sites are numbered in the order in which the structure lists them.", "Wavevectors q are in the reciprocal axes of the conventional cell.", "The remaining notes are on the crystal's structure and ground state.", "The gap of a halide in r²SCAN+rVV10 is typically 25 to 35% too narrow, by our tests."], "caution": "Some of these results are doubtful; see the notes after them.", "values": {"conductivity_W_per_m_K": null}, "structure": {"cell": {"a": 9.688, "b": 3.886, "c": 8.736, "beta": 105.75}, "sites": [["Mg", "4i", 0.1296, 0, 0.4344], ["In", "4i", 0.3538, 0, 0.15], ["F", "4i", 0.0815, 0, 0.6466], ["F", "4i", 0.1574, 0, 0.2267], ["F", "4i", 0.3429, 0, 0.5394]], "relaxed_in": "r²SCAN+rVV10", "starting_structure": "a calculated one from the Alexandria database"}, "ground_state": {"method": "r²SCAN+rVV10", "program": "dft", "energy_above_hull_meV_per_atom": 94, "magnetic_order": "none"}, "notes_on_the_results": {"notes": ["The conductivity isn't settled, since in displacements as large as thermal motion's at 600 K the cubic forces are 36.0% of the harmonic ones, and we trust force constants of the lattice at rest only up to 30%. The fitted force constants give no imaginary phonon.", "Its phonons' widths are on average 31.4% of their frequencies, counting none as over 100%, where we trust this perturbation theory only up to 8%. Without four-phonon scattering, whose calculated rates are unsure once they are so high, the mean width would be 15.2%. Much of the heat would pass by tunnelling between modes, which this method overestimates in a crystal of weakly bound layers, chains or molecules. The solution itself came to 0.76 W/(m K), as a mean over directions. That and the figures below may be far off, and count as no values. In our tests, crystals that were too anharmonic mostly came out at 0.4 to 0.9 times their measured conductivities, but CuI at 4 times. The force constants were fitted to the forces in 142 randomly displaced supercells, with Born charges found by perturbation theory with r²SCAN.", "By direction, the solution came to 0.72 W/(m K) along a, 1.07 along b and 0.55 along c, and its principal values are 0.46, 0.74 and 1.07. The lowest lies 17° from the normal to a and b. The lowest isn't settled, since much of it is tunnelling between modes, which this method overestimates across weakly bound layers or chains.", "The heat capacity is 2.51 MJ/(m³ K). In displacements as large as classical thermal motion's, the cubic forces are 36% of the harmonic ones. The strongest bonds set that figure, which says little of a loosely held atom. Over all the modes, most of which carry little heat, the phonons' widths are on average 31.4% of their frequencies, and would be 15.2% without four-phonon scattering. Four-phonon collisions make 40% of the scattering of those that carry the heat.", "Half of the heat is carried by phonons below 266 cm⁻¹, and nine tenths below 481, in a spectrum that reaches 590. Half is carried by free paths of over 0.40 nm, in modes that hold 6.7% of the heat capacity. Half is carried by phonons that are faster than 2.1 km/s, and half by those that live longer than 0.18 ps. These medians follow whichever modes still carry the heat, so more scattering can raise them.", "By frequency, in steps of 100 cm⁻¹ from zero, the shares of the heat are 26, 11, 21, 26, 7 and 9%. By branch, counted from the lowest at each wavevector, the first 6 carry 4, 7, 8, 2, 1 and 3%, and the other 24 together 76%.", "These are the 8 modes with the largest shares of the heat on this mesh of 910 wavevectors, each with its number of equivalent wavevectors, its frequency, speed and lifetime, and their joint share: branch 3 at q = (1/5, 0, 0), ×2, 25 cm⁻¹, 3.3 km/s, 5.9 ps, 3.1%; branch 3 at q = (0, 0, 1/7), ×2, 16 cm⁻¹, 2.8 km/s, 4.9 ps, 1.4%; branch 2 at q = (0, 1/13, 1/7), ×4, 17 cm⁻¹, 1.9 km/s, 3.1 ps, 0.9%; branch 1 at q = (1/5, 0, 0), ×2, 12 cm⁻¹, 2.2 km/s, 3.5 ps, 0.8%; branch 2 at q = (0, 1/13, 0), ×2, 15 cm⁻¹, 2.2 km/s, 3.3 ps, 0.7%; branch 2 at q = (1/5, 1/13, −1/7), ×4, 24 cm⁻¹, 2.1 km/s, 2.0 ps, 0.7%; branch 3 at q = (0, 1/13, 0), ×2, 29 cm⁻¹, 3.5 km/s, 0.88 ps, 0.5%; branch 2 at q = (1/5, 1/13, 1/7), ×4, 23 cm⁻¹, 2.1 km/s, 1.7 ps, 0.5%. The modes nearest Γ also stand for the longer waves that the mesh misses, so their shares, and those of the lowest frequencies, depend on the mesh. The four-phonon rates are sampled at random, so the lifetime and share of a mode that is scattered mostly that way can be far off.", "It would be 29% higher without four-phonon scattering, the same with one isotope of each element, and the same by relaxation times, which treat every collision as resisting the flow. Tunnelling between modes gives 68% of it, or 0.52 W/(m K), which is left out of the shares of the heat above. In grains of 100 nm, whose walls scatter every phonon, it is 0.75 W/(m K), or 99% as much. That includes 0.52 W/(m K) of tunnelling, which was calculated again with the walls' scattering added to the modes' widths. Of the heat in those grains, tunnelling aside, half is carried below 268 cm⁻¹ and nine tenths below 481, and the lowest three branches carry 18%. Tunnelling isn't calculated again for the mean values without four-phonon scattering and with one isotope of each element, but is held at 0.52 W/(m K).", "By the fitted force constants, the lowest optical mode at Γ is 33 cm⁻¹, moving the atoms mostly along b, with 42% of its kinetic energy on F (19% on F1 and 14% on F3), 41% on In and 17% on Mg; and the lowest mode of the waves that double the cell, at q = (0, 0, 1/2), is 17 cm⁻¹, moving the atoms mostly along a, with 59% of its kinetic energy on In, 29% on F (10% on F3 and 10% on F1) and 12% on Mg. Under 40 cm⁻¹ the fit can be off by tens of cm⁻¹, and can hide a weak instability. A mode can be low because its atoms are heavy, so these shares needn't show which atom is held most loosely.", "At 600 K its phonons are strongly damped. Heat then also shifts their frequencies, which is left out, and can change the value by a third or more.", "In its harmonic spectrum, by frozen waves, a mode at Γ or on the zone's boundary is too soft, beside the calculation's noise, to be sure of its frequency or that it's real."]}, "run_times": {"this_property": ["Drawing of randomly displaced supercells: 2 s on 4 vCPUs (AMD EPYC).", "r²SCAN+rVV10 single point, 86 runs: from 5 s (30 atoms, 16 k-points) to 12 s (50 atoms, 8 k-points) on 16 vCPUs (AMD EPYC), summing to 11 min.", "r²SCAN+rVV10 single point, 60 runs: from 8 s (30 atoms, 2×2×2 k-mesh) to 19 s (50 atoms, 4 k-points) on 4 vCPUs (AMD EPYC), summing to 14 min.", "r²SCAN DFPT permittivity and Born charges with their ground state (10 atoms, 98 k-points, further k-points of its own for the field's response): 28 s on 16 vCPUs (AMD EPYC).", "phono3py and FourPhonon, phonon Boltzmann transport with three-phonon scattering and randomly sampled four-phonon processes, after a fit of force constants to given forces (10 atoms, 910 three-phonon q-points): 3.6 min on 16 vCPUs (Intel Xeon).", "Together these used 4.9 vCPU-hours."]}}